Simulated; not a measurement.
{"property": "capture of carriers at a defect's level", "host": "α-quartz SiO₂", "formula": "SiO2", "space_group": "P3_221", "defect": "Zr on a site of Si next to an interstitial O", "symbol": "Zr_Si–O_i", "level": "(-1/-2)", "method": "Every value is calculated by DFT, and not measured, in our plane-wave PAW DFT code. Each is under its method's name: the screened hybrid HSE06; DD-r²SCAN, which is r²SCAN with a share of 1/ε∞ = 0.417 of unscreened exact exchange; the middle-range hybrid HISS; or plain r²SCAN, whose gap is too narrow. The cell has 144 sites, on r²SCAN's lattice, with one mean-value k-point and smooth cutoffs centred on 510 eV (HSE06 and HISS) and 540 eV (DD-r²SCAN and r²SCAN). Each charge's start came from a search of many sites, shapes and spins in r²SCAN and HSE06, on an earlier build. HSE06 relaxed those starts. To find two states that a downhill path joins, one charge's structure is then given the other charge and relaxed. Each method relaxed both states at those spins, and followed each along the line through the minima, with closed shells kept unpolarised. Lower electronic states were searched for at both minima's structures, and not at the other points. The points take a looser SCF tolerance than the default, which moved a test's energy by under 0.2 meV. Where the carrier leaves its orbital on the defect, the difference of the two curves is extended as a straight line. Levels have Kumagai and Oba's correction (Phys. Rev. B 89, 195205), and count from that method's own band edges. The ions beyond the cell are added, as a second vibration that a point charge displaces, to the relaxation energies, Huang–Rhys factors, light, barriers and cross-sections. Cross-sections follow Alkauskas, Yan and Van de Walle (Phys. Rev. B 90, 075202), on each method's anharmonic curves. All take HSE06's electron–phonon coupling with the bands within 26 meV of the edge, uncorrected for the cell's charge, and a point charge's Sommerfeld factor at HSE06's harmonic mean mass. That analysis is by our own code. There is no spin–orbit coupling, dispersion term, vibrational entropy or narrowing of the gap by vibrations.", "lab_check": {"result": "This kind missed most of the marks that were set before it was compared with measurements. Only its levels passed. The figures are HSE06's, mostly for Si, Ge and GaN, and no gate oxide or silicon nitride was checked.", "levels": "Passed in HSE06 and DD-r²SCAN, and missed in the other two. 55 of 57 were found, and missed by 0.13 eV on average (10% of the gap), and by up to 0.67. DD-r²SCAN's missed by 0.13, HISS's by 0.18 and r²SCAN's by 0.28. Differences within a host missed by 0.14 eV, which is 90% of their mean size, though those over 0.2 eV had the right sign in 93% of pairs. The only three in oxides (Ga₂O₃ and ZnO) were all about 0.4 eV too shallow (34 to 71% of their depth). HSE06's gaps of GaN and AlN are 8% too narrow, and the other hybrids' 5 to 16% too wide. Oxides' gaps may be further off.", "relaxation_energies": "Missed. 20 were too large by 0.17 eV on average (53% of the measured mean), as an offset and not a factor, and the other hybrids' were larger still. In GaN about 0.07 eV of that comes from how the measured ones are defined. Changes within a host were good to 28%, and those over 0.1 eV had the right sign in 96% of pairs. Ten phonon energies were 37% too low, largely as they leave out the ions beyond the cell.", "light": "Missed. All 16 energies were too low, by 0.45 eV on average (17%; DD-r²SCAN's missed by 12% and HISS's by 11%) and by up to 1.3 in ZnO, though changes over 0.2 eV within a host all had the right sign. Ten widths in GaN were within 11% on average, but their order was unreliable.", "cross_sections": "Missed badly. 30 of 44 got a value. The 16 that release under three times their relaxation energy were off by a median factor of 10, and by up to 10⁵. The other 14 were off by a median factor of about 6,000, and by up to 10¹⁰ or more, nearly all too low, as were all 7 at attractive centres.", "barriers": "Missed. The cross-sections' own had a value for only 11, which missed by 0.02 eV on average, or as much as their size. Of the 16 classical barriers on the curves, 8 were under 0.1 eV, and the rest were 0.12 to 2.3 eV. So a high barrier or a small cross-section here doesn't show that the real capture is slow."}, "known_error": "A random sample, of 69 levels of 25 defects, was repeated in HSE06 in a cell about twice as large, at one k-point. In gaps over 2 eV the levels moved by 0.3% of the gap on average, the relaxation energies by 1.5% of their mean and the barriers by 5% of theirs. In narrower gaps those were 1.3%, 7% and 27%, the last mostly in a few cases. Cross-sections typically moved under twofold, but at worst by over 10⁵ (in Ge). By the later, fuller set of those repeats, about one in nine distances between the minima, and one in seven Huang–Rhys factors, moved by 10% or more. Searching 26 crossings in all coordinates changed their barriers by about 20% of their mean, and lowered 5 by over 0.1 eV. In a small cell, VASP's HSE06 repeated 172 sums of the two relaxation energies to 0.3% of their mean in the wider gaps, and to 0.5% in the narrower. In one more it ended in another electronic state, and was 55% higher. A barrier that rests on an extended curve is rough. Searching 61 defects again, with three times the random moves, found a lower state at 7 of their 183 stable charges (4%).", "definitions": "Q is the mass-weighted distance along the straight line from the higher charge's minimum (x = 0) to the lower's (x = 1). A charge's relaxation energy is its energy at the other's structure above its own minimum. Its phonon energy is from the cell's curvature along Q about that minimum, and its Huang–Rhys factor counts the phonons in its relaxation. A barrier on the curves is the least classical energy at which the two states meet, with the carrier at its band's edge. Tunnelling or a crossing off the line can make a real activation energy far lower, and a repulsive centre's field adds to it. Marcus's is (released − λ)²/4λ, for the mean relaxation energy λ, where the two are within twofold. A capture is inverted if it releases more than the final charge's relaxation energy. Light's energies are vertical ones, between the level and that band's edge. They're given where they lie in the gap and both charges keep the carrier on the defect, and don't show that it glows. A width is at half height, for a Gaussian. It takes one vibration along the line for all those in the cell, and so is narrower than they would give wherever soft and stiff ones both take part. A cross-section is for direct capture by many phonons alone, into one final structure, and is the coefficient over √(3kT/m), with the density-of-states mass. It leaves out capture through excited or hydrogen-like states, other vibrations, Auger capture and light, so a real one can be far larger. The carrier is taken to be in its band, though many oxides trap holes by themselves. A host's atom between the sites, with an empty site beside it, has sometimes just swung aside by about 1 Å, with its bonds whole. A small v is a vacancy.", "notes_with_values_in_HSE06_unless_they_name_another_method": ["Some of these results are doubtful; see the notes after them."], "band_gap_eV": {"HSE06": 7.82, "DD-r²SCAN": 10.58, "HISS": 8.97, "r²SCAN": 6.61}, "level_above_valence_band_eV": {"HSE06": 4.41, "DD-r²SCAN": 6.13, "HISS": 5.01, "r²SCAN": 3.68}, "distance_between_the_minima_u½Å": {"HSE06": 12.3, "DD-r²SCAN": 12.38, "HISS": 12.39, "r²SCAN": 12.43}, "longest_move_of_an_atom_Å": {"HSE06": 2.15, "DD-r²SCAN": 2.13, "HISS": 2.14, "r²SCAN": 2.18}, "part_of_each_relaxation_energy_from_ions_beyond_the_cell_eV": 0.33, "states": [{"charge": -1, "net_spin_μB": 1, "structure_in_HSE06": "One O lies between the sites, with 1 Si at 1.79 Å, 1 O at 2.04 Å and 1 Zr at 2.06 Å. One Zr lies on a 4-fold site of Si, with 5 O at 1.95 to 2.06 Å. One O lies between the sites, with 1 Si at 1.67 Å, 1 O at 2.04 Å and 1 Zr at 2.05 Å. A 2-fold site of O is empty, 1.19 Å from the O, 1.36 Å from the Zr and 1.03 Å from the O.", "relaxation_energy_eV": {"HSE06": 2.12, "DD-r²SCAN": 2.5, "HISS": 2.39, "r²SCAN": 1.86}, "phonon_energy_meV": {"HSE06": 44, "DD-r²SCAN": 45, "HISS": 44, "r²SCAN": 43}, "Huang_Rhys_factor": {"HSE06": 44.0, "DD-r²SCAN": 51.0, "HISS": 49.0, "r²SCAN": 38.0}}, {"charge": -2, "net_spin_μB": 0, "structure_in_HSE06": "One Zr lies on a 4-fold site of Si, with 5 O at 1.97 to 2.10 Å. One O lies between the sites, with 2 Si at 1.78 to 1.83 Å, 1 Zr at 2.10 Å and 1 O at 2.24 Å. Those two atoms are 2.10 Å apart.", "relaxation_energy_eV": {"HSE06": 2.39, "DD-r²SCAN": 2.53, "HISS": 2.5, "r²SCAN": 2.2}, "phonon_energy_meV": {"HSE06": 55, "DD-r²SCAN": 57, "HISS": 56, "r²SCAN": 54}, "Huang_Rhys_factor": {"HSE06": 40.0, "DD-r²SCAN": 41.0, "HISS": 41.0, "r²SCAN": 37.0}}], "electron_capture": {"reaction": "Zr_Si–O_i(-1) + e⁻ → Zr_Si–O_i(-2)", "centre": "repulsive", "energy_released_eV": {"HSE06": 3.41, "DD-r²SCAN": 4.45, "HISS": 3.96, "r²SCAN": 2.92}, "barrier_on_the_curves_eV": {"DD-r²SCAN": "not found, as the level stops moving", "HISS": "not found, as the level stops moving"}, "Marcus's_barrier_eV": {"HSE06": 0.15, "DD-r²SCAN": 0.37, "HISS": 0.23, "r²SCAN": 0.1}, "emitted_light_eV": {"HSE06": 1.02, "DD-r²SCAN": 1.91, "HISS": 1.46, "r²SCAN": 0.72}, "absorbed_light_that_frees_the_carrier_eV": {"HSE06": 5.53, "DD-r²SCAN": 6.94, "HISS": 6.35, "r²SCAN": 4.78}, "no_cross_section": "No usable electron–phonon coupling was obtained."}, "hole_capture": {"reaction": "Zr_Si–O_i(-2) + h⁺ → Zr_Si–O_i(-1)", "centre": "attractive", "energy_released_eV": {"HSE06": 4.41, "DD-r²SCAN": 6.13, "HISS": 5.01, "r²SCAN": 3.68}, "barrier_rests_on_an_extended_curve_in": "DD-r²SCAN and HISS", "barrier_on_the_curves_eV": {"HSE06": "not found, as the level stops moving", "DD-r²SCAN": "2.0 to over 2.5, by where the extension begins", "HISS": "0.7 to 2.0, by where the extension begins", "r²SCAN": "not found, as the level stops moving"}, "Marcus's_barrier_eV": {"HSE06": 0.52, "DD-r²SCAN": 1.3, "HISS": 0.67, "r²SCAN": 0.34}, "emitted_light_eV": {"HSE06": 2.29, "DD-r²SCAN": 3.64, "HISS": 2.62, "r²SCAN": 1.83}, "absorbed_light_that_frees_the_carrier_eV": {"HSE06": 6.8, "DD-r²SCAN": 8.67, "HISS": 7.51, "r²SCAN": 5.88}, "no_cross_section": "No usable electron–phonon coupling was obtained."}, "agreement_between_methods": {"the_level_lies": {"in the gap's upper half": "HSE06, DD-r²SCAN, HISS and r²SCAN"}, "the_electron's_capture_is": {"inverted": "HSE06, DD-r²SCAN, HISS and r²SCAN"}, "the_hole's_capture_is": {"inverted": "HSE06, DD-r²SCAN, HISS and r²SCAN"}, "range_of_λ_among_the_hybrids_as_percent_of_its_mean": 11}, "atoms_in_HSE06": {"orbital_that_takes_the_carrier": "By Löwdin's projections at x = 0.5 and one k-point, which can make like atoms differ, it has 51% on O1 (mostly p) and 38% on O2 (mostly p), and 0% on the half of the atoms that is furthest from the defect.", "bonds_and_near_distances_that_change_most_Å_from_-1_to_-2": ["Si2–O2 3.998 → 1.834", "Si1–Si2 3.102 → 2.626", "O1–O2 2.04 → 2.37", "Si2–O8 1.615 → 1.740", "Si1–O1 1.788 → 1.678", "Si1–O2 1.674 → 1.782", "O1–Zr1 2.063 → 1.978"], "columns": "atom | place at x = 0, in Å from the defect's middle | move to x = 1, in Å | moments at x = 0 and 1, in μB | Bader charges likewise", "nearest_atoms": ["O1 | 0.26 -1.08 0.41 | -0.70 0.39 -0.27 | 0.55 0.00 | -1.08 -1.50", "Zr1 | 0.64 0.95 0.46 | 0.13 -0.08 -0.12 | -0.01 0.00 | 2.71 2.72", "O2 | -0.84 0.19 -0.75 | 2.00 -0.26 -0.75 | 0.41 0.00 | -1.22 -1.58", "Si1 | -0.28 -1.29 -1.28 | 0.20 -0.06 -0.07 | 0.01 0.00 | 3.34 3.32", "O3 | 1.85 1.71 -0.88 | 0.33 0.36 0.52 | 0.00 0.00 | -1.52 -1.54", "O4 | -0.38 2.38 1.31 | -0.01 -0.08 -0.17 | 0.00 0.00 | -1.52 -1.55", "O5 | 1.94 0.49 1.88 | -0.13 -0.10 0.06 | 0.00 0.00 | -1.52 -1.52", "O6 | 1.27 -1.38 -1.87 | -0.21 -0.78 -0.43 | 0.00 0.00 | -1.68 -1.64", "Si2 | 2.26 -0.89 -3.02 | -0.23 -0.03 0.17 | 0.00 0.00 | 3.35 3.34", "O7 | 1.79 0.48 -3.72 | -0.03 -0.08 -0.10 | 0.00 0.00 | -1.68 -1.67", "O8 | 2.38 -2.00 -4.19 | 0.12 0.14 -0.06 | 0.00 0.00 | -1.68 -1.66"]}, "curves_in_HSE06": {"columns": "x | Q in u½Å | the cell's energy in eV above its own minimum, of Zr_Si–O_i(-1) | of Zr_Si–O_i(-2). Brackets mark a point that the curve leaves out, as one charge's electrons are changing their state there or before it, and a dash one that wasn't obtained.", "points": ["-0.27 | -3.27 | 2.580 | 3.981", "-0.19 | -2.36 | 1.386 | 2.872", "-0.12 | -1.52 | 0.593 | 2.226", "-0.06 | -0.75 | 0.147 | 1.973", "0.00 | 0.00 | 0.000 | 2.059", "0.10 | 1.23 | 0.382 | 2.878", "0.20 | 2.46 | 1.402 | 4.300", "0.30 | 3.69 | 2.666 | 5.784", "0.40 | 4.92 | 3.632 | 6.653", "0.50 | 6.15 | 3.904 | 6.438", "0.60 | 7.38 | 3.504 | 5.182", "0.70 | 8.61 | 2.806 | 3.390", "0.80 | 9.84 | 2.230 | 1.673", "0.90 | 11.07 | (1.948) | 0.457", "1.00 | 12.30 | (1.788) | 0.000", "1.06 | 12.99 | (2.024) | 0.173", "1.10 | 13.58 | (2.522) | 0.624", "1.15 | 14.17 | (3.374) | 1.428", "1.20 | 14.75 | (4.625) | 2.631"]}, "host_crystal": {"primitive_cell_Å": ["4.9192 0.0000 0.0000", "-2.4596 4.2602 0.0000", "0.0000 0.0000 5.4160"], "supercell_matrix": [[-2, 1, 0], [-2, -3, 0], [2, 1, 2]], "nearest_image_Å": 13, "means_over_directions_in_r²SCAN": {"optical_permittivity": 2.4, "static_permittivity": 4.5, "mean_longitudinal_optical_phonon_meV": 124}, "masses_of_one_band_and_valley_in_HSE06": {"electron": {"density_of_states": 0.49, "harmonic_mean": 0.49}, "hole": {"density_of_states": 4.2, "harmonic_mean": 3.0}}}, "notes_on_the_results": {"notes_with_values_in_HSE06_unless_they_name_another_method": ["This Zr_Si–O_i(-2) lies 0.16 eV above the lowest that was found at that charge, and so is metastable. The level between the two charges' lowest states is at 4.25 eV from the valence band's edge.", "In HSE06 and r²SCAN the level stops moving along the line before it reaches the valence band. An excited state, which an extended curve may follow, or other motions could still take it there, so this doesn't show that holes are captured slowly.", "In HSE06, DD-r²SCAN, HISS and r²SCAN the carrier changes its orbital on the defect between the minima. The curves keep to one orbital, so barriers beyond that change are less sure.", "In HSE06, DD-r²SCAN, HISS and r²SCAN a curve has a hump between the minima, so the straight line is a poor path, and its barriers, phonon energies and cross-sections may be far off.", "In DD-r²SCAN and HISS the level stops moving along the line before it reaches the conduction band. An excited state, which an extended curve may follow, or other motions could still take it there, so this doesn't show that electrons are captured slowly.", "In DD-r²SCAN and HISS the range of the hole's barrier includes an extension from a point at which two orbitals seem to mix, which tends to be too high.", "A level that involves a strongly relaxed state can depend on the cell. "]}, "run_times": ["HSE06 relaxation and search for lower electronic states in our DFT code, 4 runs (145 atoms): 18 to 25 s each on one H100.", "HSE06 in our DFT code: both charges' relaxations, the points of both curves, and the searches for lower electronic states (145 atoms): 187 s on one H100.", "HSE06 relaxation of the perfect supercell, and band edges in the primitive cell, in our DFT code (144 atoms): 15 s on one H200.", "HSE06 electron–phonon couplings with the band edges in our DFT code (145 atoms): 55 s on one H100.", "DD-r²SCAN in our DFT code: both charges' relaxations, the points of both curves, and the searches for lower electronic states (145 atoms): 293 s on one H100.", "DD-r²SCAN relaxation of the perfect supercell, and band edges in the primitive cell, in our DFT code (144 atoms): 14 s on one H200.", "HISS in our DFT code: both charges' relaxations, the points of both curves, and the searches for lower electronic states (145 atoms): 221 s on one H100.", "HISS relaxation of the perfect supercell, and band edges in the primitive cell, in our DFT code (144 atoms): 24 s on one H200.", "r²SCAN in our DFT code: both charges' relaxations, the points of both curves, and the searches for lower electronic states (145 atoms): 749 s on 32 vCPUs (AMD EPYC 9755).", "r²SCAN relaxation of the perfect supercell, and band edges in the primitive cell, in our DFT code (144 atoms): 10 s on 32 vCPUs (AMD EPYC)."]}